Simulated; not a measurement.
{"property": "binding energies and charge levels of a defect pair", "host": "zinc-blende ZnS", "formula": "ZnS", "space_group": "F-43m", "defect": "an interstitial H next to an interstitial H", "symbol": "H_i–H_i", "method": "The defects' values and the gaps are calculated by DFT, and not measured. The main ones are the hybrid HSE06's, with r²SCAN's beside them where those were obtained. The program is the DFT code, a plane-wave PAW code, at 420 eV, with one mean-value k-point in each supercell. In every functional the cell is held at r²SCAN's lattice, and the host's sites and the distances between them are r²SCAN's. At each charge r²SCAN relaxed many starts in the small cell (sites, bonds made or broken, spins and random moves), and the best of those in the main cell. HSE06 then relaxed the best few at the charges that might be stable, with further starts where a carrier might settle on one atom. Charged cells have Kumagai and Oba's correction (Phys. Rev. B 89, 195205), by our own code, with the static permittivity. Band edges are the perfect crystal's in the same functional, a hybrid's from a coarse mesh plus r²SCAN's change to a fine one, and they aren't shifted to the measured gap. As a check of the size, r²SCAN's lowest structures were relaxed again in the large cell. There is no spin–orbit coupling, dispersion term or vibrational energy. Each run's spin is collinear and fixed. Open shells with no net spin were tried only on dangling bonds in a covalent crystal, or where some moments had turned over by themselves. Holes on separate anions were mostly tried only with parallel spins, so their net spin is undecided.", "known_error": "Against 60 measured levels of pairs, most of them in Si and none a deep one in an oxide, this method's HSE06 missed by 0.09 eV on average and by at most 0.42, so close levels or spins may be in the wrong order, and 14 of the 60 came out metastable or at or beyond a band's edge. Against 18 measured binding energies HSE06 missed by 0.21 eV on average and by at most 0.74, nearly always binding too strongly. Other functionals' values weren't checked against measurements. Levels in wide-gap oxides and nitrides are probably less sure, since they move with the share of exact exchange. The large cell moved about 95% of r²SCAN's levels and bindings by 0.09 eV or less, though it tends to move a layered host's further. Searching 61 defects again, with three times the random moves, found a lower state in HSE06 for 5 of them, by 0.2 to 0.5 eV, and at 7 of 183 stable charges.", "definitions": "The two parts are nearest neighbours of their kinds of site, and an interstitial lies beside its partner or on an atom beside it. A binding energy is the separate parts' energy less the pair's, so it's positive where they attract. At a fixed charge the parts share it in the cheapest way that their counted states allow, which may leave a hole (h⁺) or an electron (e⁻) to the crystal. At a given Fermi level each has its own stable charge, and electrons come and go at that level. A neutral defect is the lowest of its neutral state and its charged ones with their carriers given to the crystal, at the band's edge or self-trapped. Each charge has the lowest sites, shape and spin that were found for it, so a level may join states on unlike sites. Levels are thermodynamic. Stable charges, structures and unlabelled values are HSE06's. A level at or just beyond an edge is of a localised state, and may lie inside the real gap, above all where HSE06's is too narrow. Another functional's values are for the same charges, from its own valence band, and may lie outside its own gap. They're left out where no such state was obtained in it, or its lowest isn't counted. A state isn't counted if a carrier has over 30% of its weight spread on the far half of the atoms, so shallow, hydrogen-like levels are missing, and such a donor or acceptor shows as charged across the gap. Nor is one in which the host breaks down at an extreme charge, by joining its anions with more holes than the parts bring or by further atoms leaving their sites, though most that have a milder charge's shape do count, as do most pairs with v_O at +2. Such states weren't searched in full. A state's energy is its cell's less the perfect cell's, with its electrons exchanged at the valence band's top and no reservoir for its atoms. Its nearest atoms are in Å from its middle. An atom's moment is the spin in its share of the cell, which can be a neighbour's dangling bond's. A small v is a vacancy.", "notes_with_values_in_HSE06_unless_they_name_another_method": [], "band_gap_eV": {"HSE06": 3.37, "r2SCAN": 2.7}, "binding_energies": {"at_fixed_charge": [{"reaction": "H_i(+1) + H_i(+1) → H_i–H_i(+2)", "binding_eV": {"HSE06": -0.41, "r2SCAN": -0.43, "r2SCAN_in_the_large_cell": -0.44}}, {"reaction": "H_i(-1) + H_i(+1) → H_i–H_i(0)", "binding_eV": {"HSE06": 2.63, "r2SCAN": 2.57, "r2SCAN_in_the_large_cell": 2.57}}], "by_fermi_level_in_HSE06": [{"fermi_level": "the valence band's top", "reaction": "H_i(+1) + H_i(+1) → H_i–H_i(+2)", "binding_eV": {"HSE06": -0.41}}, {"fermi_level": "mid-gap", "reaction": "H_i(+1) + H_i(+1) + 2 e⁻ → H_i–H_i(0)", "binding_eV": {"HSE06": 1.6}}, {"fermi_level": "the conduction band's bottom", "reaction": "H_i(-1) + H_i(-1) → H_i–H_i(0) + 2 e⁻", "binding_eV": {"HSE06": 0.29}}], "between_neutral_defects_in_HSE06": {"binding_eV": {"HSE06": 3.67}, "with_their_carriers_in_the_crystal": []}}, "stable_charges_in_HSE06": [2, 0], "charge_transition_levels": [{"transition": "(+2/0)", "above_valence_band_eV": {"HSE06": 0.68, "r2SCAN": 0.2, "r2SCAN_in_the_large_cell": 0.19}, "below_conduction_band_in_HSE06_eV": 2.69}], "levels_of_metastable_charges_between": [{"transition": "(+2/+1)", "above_valence_band_eV": {"HSE06": 2.37}, "below_conduction_band_in_HSE06_eV": 1.0}], "parts_alone": {"H_i": {"stable_charges_in_HSE06": [1, -1], "charge_transition_levels": [{"transition": "(+1/-1)", "above_valence_band_eV": {"HSE06": 2.2, "r2SCAN": 1.7, "r2SCAN_in_the_large_cell": 1.7}, "below_conduction_band_in_HSE06_eV": 1.17}], "levels_of_metastable_charges_between": [{"transition": "(+1/0)", "above_valence_band_eV": {"HSE06": 2.72, "r2SCAN": 2.16, "r2SCAN_in_the_large_cell": 2.16}, "below_conduction_band_in_HSE06_eV": 0.65}, {"transition": "(0/-1)", "above_valence_band_eV": {"HSE06": 1.68, "r2SCAN": 1.24, "r2SCAN_in_the_large_cell": 1.24}, "below_conduction_band_in_HSE06_eV": 1.69}]}}, "states": [{"method": "HSE06", "charge": 2, "stable_for_fermi_levels_eV": [0.0, 0.68], "net_spin_μB": 0, "structure": "One H lies between the sites, with 1 S at 1.35 Å. One H lies between the sites, with 1 S at 1.34 Å. Those two atoms are 2.75 Å apart. Of the host's other atoms, these have drawn apart: S–Zn from 2.33 to 3.49 Å and S–Zn from 2.33 to 3.22 Å.", "energy_eV": {"HSE06": -31.935}, "of_which_Kumagai_Oba_correction_eV": 0.563, "nearest_atoms": ["H 0.30 -0.56 -1.22", "H -0.30 0.56 1.22", "S -0.92 1.39 0.36", "S -0.50 -1.36 -1.96", "Zn 1.14 -0.64 2.33", "Zn 0.77 -0.09 -3.67", "Zn 0.75 -3.06 -0.72", "Zn -2.27 -0.18 -0.84", "S 2.05 1.17 -2.17", "S 2.10 -1.60 0.53", "Zn -2.18 2.66 1.98", "S -0.69 -1.57 3.26", "Zn 0.76 2.62 -0.91", "Zn 3.43 -0.17 -0.82", "S 2.06 1.18 3.27"], "next_state_found": {"method": "HSE06", "higher_by_eV": {"HSE06": 0.04}, "net_spin_μB": 0, "structure": "One H lies between the sites, with 1 S at 1.34 Å. One H lies between the sites, with 1 S at 1.35 Å. Those two atoms are 3.92 Å apart. Of the host's other atoms, these have drawn apart: S–Zn from 2.33 to 3.17 Å and S–Zn from 2.33 to 3.35 Å."}}, {"method": "HSE06", "charge": 1, "stable_for_fermi_levels_eV": null, "net_spin_μB": 1, "structure": "One Zn lies between the sites, with 3 S at 2.34 to 2.41 Å, 2 H at 2.56 to 2.89 Å and 1 Zn at 2.68 Å. One H lies between the sites, with 1 S at 1.34 Å. One H lies between the sites, with 1 S at 1.35 Å. A 4-fold site of Zn is empty, 1.30 Å from the Zn, 1.26 Å from the H and 3.49 Å from the H. Of the host's other atoms, these have drawn apart: S–Zn from 2.33 to 3.15 Å. Its largest moments, in μB, are 0.33 on Zn and 0.18 on Zn.", "energy_eV": {"HSE06": -29.561}, "of_which_Kumagai_Oba_correction_eV": 0.151}, {"method": "HSE06", "charge": 0, "stable_for_fermi_levels_eV": [0.68, 3.37], "net_spin_μB": 0, "structure": "One H lies between the sites, with 1 H at 0.74 Å, 4 Zn at 2.19 to 2.62 Å and 1 S at 2.34 Å. One H lies between the sites, with 1 H at 0.74 Å, 3 Zn at 2.20 to 2.61 Å and 1 S at 2.34 Å. Those two atoms are 0.74 Å apart.", "energy_eV": {"HSE06": -30.575}, "of_which_Kumagai_Oba_correction_eV": 0, "nearest_atoms": ["H 0.01 -0.37 0.00", "H -0.01 0.37 0.00", "Zn 1.39 -1.36 -1.39", "Zn -1.39 1.36 -1.39", "Zn 1.39 1.36 1.38", "Zn -1.39 -1.36 1.38", "S 0.00 2.71 0.00", "S 0.00 -2.71 0.00", "S -2.73 0.00 0.00", "S 2.73 0.00 0.00", "S 0.00 0.00 2.73", "S 0.00 0.00 -2.74"]}], "search": {"charges_tried": [-2, -1, 0, 1, 2, 3, 4], "r2SCAN_relaxations_in_the_small_cell": 390, "r2SCAN_relaxations_in_the_main_cell": 37, "HSE06_relaxations": 7}, "host_crystal": {"lattice": "relaxed in r²SCAN", "primitive_cell_Å": ["2.6945 -2.6945 0.0000", "-2.6945 0.0000 -2.6945", "2.6945 2.6945 0.0000"], "atoms_Å": ["Zn 0.0000 0.0000 0.0000", "S 1.3472 -1.3472 -1.3472"], "static_permittivity_in_r2SCAN_xx_yy_zz": [8.5, 8.5, 8.5], "supercells": {"small": {"atoms": 64, "nearest_image_Å": 10.8}, "main": {"atoms": 216, "nearest_image_Å": 16.2, "matrix": [[-3, 0, 3], [-3, 0, -3], [-3, -6, -3]], "k_point": [0.23, -0.23, -0.25]}, "large": {"atoms": 512, "nearest_image_Å": 21.6}}}, "run_times": ["search of many r²SCAN relaxations, four at a time, in the small cell, 9 runs (65 to 66 atoms): 692 to 1,726 s each on 16 vCPUs (AMD EPYC).", "r²SCAN relaxation, in the main cell, 38 runs: 4 to 11 s each on one H100.", "HSE06 band edges, in the primitive cell (2 atoms): 10 s on 32 vCPUs (AMD EPYC).", "r²SCAN band edges, in the primitive cell, 2 runs (2 atoms): 5 to 21 s each on 32 vCPUs (AMD EPYC).", "HSE06 relaxation, in the main cell, 8 runs: 10 to 36 s each on one H100.", "r²SCAN relaxation, in the large cell, 3 runs: 10 to 14 s each on one H100."]}